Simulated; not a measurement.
{"formula": "Ca2Zn3In", "space_group": "Fmmm", "property": "electric field gradients and quadrupole couplings", "method": {"name": "r²SCAN", "program": "dft", "known_error": "In our tests on 74 crystals, 83 quadrupole couplings of various elements lay typically 10% from the measured ones, and within 25% four times in five, though small ones can be far off."}, "notes": ["The gradients are for atoms at rest. Vzz is the tensor's principal value of largest size. A coupling is the size of eQVzz/h, for the isotope's tabulated quadrupole moment Q (Stone, IAEA, INDC(NDS)-0833, 2021). A site's number counts its element's sites in the structure's order.", "Spin–orbit coupling is left out, which can move the gradients at and beside In. In our tests it moved some heavy elements' by next to nothing, and Bi's in Bi₂Se₃ by over half."], "caution": "Some of these results are doubtful; see the notes after them.", "values": {"sites": {"Ca1": {"Vzz_1e21_V_per_m2": 0.35, "asymmetry": 0.77, "isotope": "43Ca", "quadrupole_coupling_size_MHz": 0.346, "highest_NQR_line_MHz": 0.069}, "Ca2": {"Vzz_1e21_V_per_m2": 0.42, "asymmetry": 0.38, "isotope": "43Ca", "quadrupole_coupling_size_MHz": 0.413, "highest_NQR_line_MHz": 0.087}, "Zn1": {"Vzz_1e21_V_per_m2": 7.8, "asymmetry": 0.21, "isotope": "67Zn", "quadrupole_coupling_size_MHz": 23.0, "highest_NQR_line_MHz": 6.84}, "Zn2": {"Vzz_1e21_V_per_m2": 8.74, "asymmetry": 0.17, "isotope": "67Zn", "quadrupole_coupling_size_MHz": 25.8, "highest_NQR_line_MHz": 7.69}, "In": {"Vzz_1e21_V_per_m2": 16.9, "asymmetry": 0.01, "Vzz_axis": "along a", "isotope": "115In", "quadrupole_coupling_size_MHz": 315, "highest_NQR_line_MHz": 52.5}}}, "structure": {"cell": {"a": 7.404, "b": 9.208, "c": 15.963}, "sites": [["Ca", "8f", 0.25, 0.25, 0.25], ["Ca", "8g", 0.2462, 0, 0], ["Zn", "8i", 0, 0, 0.162], ["Zn", "16m", 0, 0.2431, 0.0807], ["In", "8i", 0, 0, 0.3341]], "relaxed_in": "r²SCAN", "starting_structure": "a calculated one from the Alexandria database"}, "ground_state": {"method": "r²SCAN", "program": "dft", "energy_above_hull_meV_per_atom": 34, "magnetic_order": "none"}, "notes_on_the_results": {"notes": ["By Löwdin's projections, In's p orbital along the axis of Vzz holds 0.96 electrons, and the two across it 1.13 each on average. These counts move charge from anions to cations, so they compare only between sites with like neighbours, and to about 0.03 electron. In our tests an imbalance of under 0.2 electron followed the gradient poorly.", "At Ca1, Ca2, Zn1 and Zn2, a coarser mesh of k-points may change the gradient by up to a quarter, or by 0.04 × 10²¹ V/m² where it is small.", "The remaining notes are on the crystal's structure and ground state.", "Another structure of this formula, one built by analogy with a form of Ca₂Zn₃Ga, in space group Cm, lies 26 meV per atom below the crystal."]}, "run_times": {"this_property": ["r²SCAN single point with electric field gradients (12 atoms, 720 k-points): 20 s on 16 vCPUs (AMD EPYC).", "r²SCAN single point with electric field gradients (12 atoms, 320 k-points): 36 s on 4 vCPUs (AMD EPYC).", "r²SCAN single point (12 atoms, 320 k-points): 57 s on 4 vCPUs (AMD EPYC).", "Together these used 12 vCPU-minutes."]}}